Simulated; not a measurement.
{"formula": "CsSbF4", "space_group": "Pbam", "property": "point defect", "of": {"defect": "F vacancy", "site": ["F", "4g", 0.112, 0.7182, 0]}, "method": {"name": "DD-RSH-CAM supercell at one k-point, with the atoms held where r²SCAN left them after a search in PBEsol, and corrected for its size", "program": "VASP 6.6.1, with our DFT code for the band gap and the permittivities, and pydefect 0.10.1 for the correction", "known_error": "Seven anion vacancies' levels were 0.2 eV from measured ones on average."}, "notes": ["Charges from +1 to −1 were calculated, in a supercell of 96 atoms whose images lie 11.5 Å apart. There, at one mean-value k-point, away from Γ, VASP relaxed seven defect structures with PBEsol, and then, with r²SCAN, the best at each charge that the defect held. A relaxation stops, often at its first step in the second functional, once it is predicted to gain under 4 meV more in the first or 8 meV in the second, and that gain is counted. One that runs out of steps may have up to 50 meV left. The size correction (after Kumagai and Oba) uses a static permittivity of 7.0 to 15.1 by axis. Of three sites it is on the one that is lowest at a charge of +1, by 0.15 and 0.17 eV in PBEsol. Its other charges were started only there, and on another site its levels may differ. Of the five sites that F has, only three were calculated.", "In our tests on seven alkali halides, DD-RSH-CAM's gap was within 0.45 eV of the measured one in five, and 0.8 and 1.3 eV too wide in the two fluorides. So this gap may be too wide, and levels may lie nearer one edge or both than is given.", "The remaining notes are on the crystal's structure and ground state.", "The gap of a halide in r²SCAN is typically 25 to 35% too narrow, by our tests."], "caution": "Some of these results are doubtful; see the notes after them.", "values": {"host_band_gap_eV": 8.12, "stable_charges": [1, -1], "transition_levels": [{"charges": "+1/-1", "above_valence_band_eV": 5.47, "below_conduction_band_eV": 2.65}]}, "structure": {"cell": {"a": 9.619, "b": 15.702, "c": 6.342}, "sites": [["Cs", "4g", 0.0914, 0.1155, 0], ["Cs", "4h", 0.1384, 0.7624, 0.5], ["Sb", "4g", 0.0292, 0.3712, 0], ["Sb", "4h", 0.2129, 0.499, 0.5], ["F", "4g", 0.112, 0.7182, 0], ["F", "4h", 0.1627, 0.0966, 0.5], ["F", "8i", 0.1106, 0.2949, 0.2236], ["F", "8i", 0.1237, 0.5857, 0.2442], ["F", "8i", 0.1596, 0.9524, 0.2796]], "relaxed_in": "r²SCAN", "starting_structure": "a measured one from the Crystallography Open Database"}, "ground_state": {"method": "r²SCAN", "program": "our DFT code", "energy_above_hull_meV_per_atom": 0, "magnetic_order": "none"}, "notes_on_the_results": {"notes": ["VASP then ran DD-RSH-CAM on three of the defect's structures and on the perfect cell, with the atoms held. Those are the states that were stable in r²SCAN or might become so, and the hybrid hasn't tested any other charge. The valence-band top is the perfect cell's highest level, moved by r²SCAN's step from its k-point to the true top, and the gap of 8.1 eV is DD-RSH-CAM's by our DFT code. These values leave out spin–orbit coupling, which narrows the ground state's gap by 0.06 eV. DD-RSH-CAM's share of exact exchange falls from 100% at short range to 40% at long range, which is the inverse of the crystal's electronic permittivity, and is half way between at 0.4 Å.", "As the Fermi level rises through the gap, the defect's charge goes from +1 to −1. (+1/−1) lies 5.47 eV above the valence-band top and 2.65 eV below the conduction-band bottom. It takes more than one electron at once (negative U), and there the charge 0 lies 0.18 eV higher.", "Counting from the valence-band top, the study from r²SCAN's energies, in HSE06's gap of 5.8 eV, has (+1/0) at 3.82 eV; (0/−1) at 4.04 eV. That puts (+1/0) 2.02 eV and (0/−1) 1.80 eV below HSE06's conduction-band bottom.", "At a charge of +1, its nearest Sb (at first 1.95 Å away) moves about 0.35 Å outwards. At a charge of −1, its nearest Sb (at first 1.95 Å away) moves about 0.3 Å inwards.", "At a charge of −1, DD-RSH-CAM leaves a force of 2.2 eV/Å, net of any in the perfect cell, on an atom, so that state might gain up to some tenths of an eV by relaxing."]}, "run_times": {"this_property": ["Our DFT code, r²SCAN DFPT permittivity and Born charges with their ground state (48 atoms, 12 k-points, further k-points of its own for the field's response): 34 s on 16 vCPUs (Intel Xeon).", "Our DFT code, RPA@r²SCAN dielectric matrix at one q-point with its ground state (48 atoms, 2 k-points, 3,996 empty bands, 100 eV screening cutoff): 5.7 min on 16 vCPUs (Intel Xeon).", "Our DFT code, DD-RSH-CAM single point (48 atoms, 6 k-points): 3.8 min on 32 vCPUs (Intel Xeon).", "Our DFT code, DD-RSH-CAM's screened stand-in single point with band energies (48 atoms, 6 k-points, bands at 3 k-points): 6.0 min on 32 vCPUs (Intel Xeon).", "Our DFT code, r²SCAN single point (48 atoms, 12 k-points): 34 s on 4 vCPUs (Intel Xeon).", "Our DFT code, HSE06 single point with band energies (48 atoms, 6 k-points, bands at 3 k-points): 5.5 min on 32 vCPUs (Intel Xeon).", "Our DFT code, r²SCAN single point with band energies (48 atoms, 30 k-points, bands at 4 k-points): 24 s on 16 vCPUs (Intel Xeon).", "Our DFT code, r²SCAN DFPT Γ-point phonons, permittivity and Born charges with their ground state (48 atoms, 12 k-points, further k-points of its own for the field's response): 5.9 min on 16 vCPUs (Intel Xeon).", "pydefect, finite-size charge corrections, 8 runs: 2 to 3 s each on 4 vCPUs (AMD EPYC), summing to 19 s.", "Its runs, timed or not, include those on the perfect crystal, and the semilocal search for the defect's structures."]}}